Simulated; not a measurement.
{"formula": "SrCaCuO3", "space_group": "C2/m", "property": "electronic permittivity and Born charges", "method": {"name": "HSE06 perturbation theory, with the ions held, on the structure from r²SCAN, in its magnetic order and averaged over that order's domains", "program": "dft", "known_error": "In our tests of HSE06 on 15 magnetic insulators, beside four in which it gave no value or didn't finish, the electronic permittivity was typically 6% from the measured one, and no crystal's mean error was much over 10%, except in two compounds of Eu, whose values were 20 and 51% too high."}, "notes": ["The indices and the reflectance, at normal incidence, hold well below the gap and above the vibrations, and the polarisability is by Clausius and Mossotti's relation. A single permittivity is a mean over directions, and the single index and the reflectance follow from the mean electronic permittivity. The principal indices are listed lowest first, and the birefringence is their spread.", "Tensors have x along a and y in the plane of a and b, and a Born tensor is that of the atom at its site's listed position, with a row for each direction of the field. An element's sites are numbered in the structure's order.", "The structure's stability wasn't tested in HSE06.", "The remaining notes are on the crystal's structure and ground state.", "r²SCAN can choose the wrong magnetic order, or give one to a crystal that really has none."], "caution": "Some of these results are doubtful; see the notes after them.", "structure": {"cell": {"a": 12.828, "b": 3.841, "c": 6.774, "beta": 105.24}, "sites": [["Sr", "4i", 0.1471, 0, 0.0754], ["Ca", "4i", 0.1492, 0, 0.5721], ["Cu", "4i", 0.4987, 0, 0.7318], ["O", "4i", 0.0008, 0, 0.2675], ["O", "4i", 0.3404, 0, 0.6593], ["O", "4i", 0.3445, 0, 0.184]], "relaxed_in": "r²SCAN", "starting_structure": "a calculated one from the Alexandria database"}, "values": {"electronic_permittivity": 4.19, "refractive_index": 2.05, "principal_refractive_indices": [1.882, 2.048, 2.196], "birefringence": 0.314, "reflectance_below_the_gap": 0.118, "electronic_polarisability_Å3_per_formula_unit": 9.9, "electronic_permittivity_tensor": [[4.15, 0, 0.17], [0, 4.82, 0], [0.17, 0, 3.59]], "born_charges_e": [{"site": "Sr", "mean": 2.46, "tensor": [[2.5, 0, -0.01], [0, 2.29, 0], [-0.02, 0, 2.6]]}, {"site": "Ca", "mean": 2.39, "tensor": [[2.47, 0, 0], [0, 2.29, 0], [0.01, 0, 2.41]]}, {"site": "Cu", "mean": 1.61, "tensor": [[1.9, 0, 0.43], [0, 2.49, 0], [0.43, 0, 0.43]]}, {"site": "O1", "mean": -2.07, "tensor": [[-1.57, 0, 0.01], [0, -3.04, 0], [0.01, 0, -1.59]]}, {"site": "O2", "mean": -2.2, "tensor": [[-2.67, 0, -0.17], [0, -2.03, 0], [-0.17, 0, -1.9]]}, {"site": "O3", "mean": -2.19, "tensor": [[-2.63, 0, -0.26], [0, -2.0, 0], [-0.26, 0, -1.95]]}]}, "ground_state": {"method": "r²SCAN", "program": "dft", "energy_above_hull_meV_per_atom": 8, "magnetic_order": "antiferromagnetic"}, "notes_on_the_results": {"notes": ["Where the gap without exact exchange is narrow or closed, as it is here, HSE06's electronic permittivity can be far off.", "The remaining notes are on the crystal's structure and ground state.", "Without a U, the gap in r²SCAN of a compound with moments on an open d shell can be several times too narrow."]}, "run_times": {"this_property": ["HSE06 single point (24 atoms, 36 k-points, spin-polarised): 2.2 min on 16 vCPUs (Intel Xeon).", "HSE06 DFPT permittivity and Born charges with their ground state (24 atoms, 36 k-points, further k-points of its own for the field's response, spin-polarised): 17 min on 32 vCPUs (Intel Xeon).", "Together these used 9.4 vCPU-hours."]}}